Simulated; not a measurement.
{"formula": "RhTe6Br3", "space_group": "R-3c", "property": "surface energy and band edges", "of": {"face": "(1 1 -2 0)", "termination": "Br, with Te2Br2 at 1.99 Å beneath it as cut"}, "method": {"name": "r²SCAN+rVV10 on a slab, with HSE06 for the band edges that are marked so", "program": "dft", "known_error": "In our tests on ten faces, ionisation energies were on average 0.4 eV off in HSE06 and 0.8 in r²SCAN, and up to 1.1 and 1.7 too low (MgO), and seven faces' affinities 0.3 and 0.4 eV off on average, and up to 0.9 and 1.2; the surface energy is untested."}, "notes": ["Layers, chains or molecules can stay where the learned potential left them, with forces under the limit, so the outer atoms' moves are unsure.", "The cut isn't flat, but goes round some atoms.", "The cut breaks no bond between nearest neighbours.", "The slab is bare and stoichiometric. A learned potential (PET-OMat) chose its cut and starting positions, from which r²SCAN+rVV10 relaxed it, with its middle held. A reconstruction may have been missed.", "The remaining notes are on the crystal's structure and ground state.", "In our tests on compounds of Rh, Ir, Pd, Pt or Au with oxygen or a halogen, the gap in r²SCAN+rVV10 was typically 30 to 50% narrower than HSE06's, which may itself be too wide.", "With spin–orbit coupling a gap in r²SCAN+rVV10 is usually too narrow, so it needn't be nearer the real one than the gap without."], "caution": "The crystal's structure or ground state is in some doubt; see the notes after the results.", "structure": {"cell": {"a": 14.77, "c": 9.807}, "sites": [["Rh", "6a", 0, 0, 0.25], ["Te", "36f", 0.0742, 0.1718, 0.0942], ["Br", "18e", 0.7304, 0, 0.25]], "relaxed_in": "r²SCAN+rVV10", "starting_structure": "a calculated one from the Materials Project", "slab": {"atoms": 60, "thickness_A": 22.2, "surface_cell": {"a": 9.13, "b": 9.81, "gamma": 69.0}}}, "values": {"surface_energy_J_per_m2": 0.18, "ionisation_energy_eV": 6.09, "electron_affinity_eV": 4.79, "ionisation_energy_hse06_eV": 6.34, "electron_affinity_hse06_eV": 4.66, "gap_at_face_eV": 1.3, "tensile_surface_stress_averaged_over_directions_N_per_m": 0.0, "outer_atoms_move_out_from_slab_middle_A": {"Br": -0.01}}, "ground_state": {"method": "r²SCAN+rVV10", "program": "dft", "energy_above_hull_meV_per_atom": 0, "magnetic_order": "none"}, "notes_on_the_results": {"notes": ["The band edges in HSE06 rest on its gap for the crystal, of 1.68 eV. In our tests on eight semiconductors of Ru or Ir, HSE06's gaps were 0.3 eV wider than measured on average, and r²SCAN's were the nearer in six.", "The values leave out spin–orbit coupling, which takes the crystal's gap from 1.30 to 1.03 eV, and can move both band edges.", "The remaining notes are on the crystal's structure and ground state.", "The ground state's band edges weren't searched for again with spin–orbit coupling, so its gap with that may be too wide."]}, "run_times": {"this_property": ["The learned potential PET-OMat, first guess at the structure, which DFT may not use (20 atoms): 11 s on 4 vCPUs (AMD EPYC).", "The learned potential PET-OMat, screening and relaxations of candidate slabs, 4 runs: from 87 s (at most 128 atoms, 1 face) to 7.7 min (at most 128 atoms, 14 faces) on 16 vCPUs (Intel Xeon), summing to 14 min.", "r²SCAN+rVV10 relaxation in a fixed cell, 8 runs (cell with vacuum): from 39 s (40 atoms, 4 k-points, 5 steps) to 5.4 min (60 atoms, 9 k-points, 7 steps) on 16 vCPUs (Intel Xeon), summing to 16 min.", "r²SCAN+rVV10 single point, 12 runs: from 18 s (20 atoms, 63 k-points) to 2.1 min (100 atoms, 6 k-points, cell with vacuum) on 16 vCPUs (Intel Xeon), summing to 9.5 min.", "r²SCAN+rVV10 single point, 3 runs (20 atoms): from 18 s (20 k-points) to 36 s (36 k-points) on 4 vCPUs (Intel Xeon), summing to 82 s.", "r²SCAN+rVV10 single point with band energies, 4 runs (cell with vacuum): from 90 s (60 atoms, 9 k-points, bands at 14 k-points) to 6.4 min (100 atoms, 6 k-points, bands at 12 k-points) on 16 vCPUs (Intel Xeon), summing to 13 min.", "r²SCAN+rVV10 single point with band energies (20 atoms, 3×3×3 k-mesh, bands at 1 k-point): 11 s on 4 vCPUs (Intel Xeon).", "HSE06 single point with band energies (20 atoms, 3×3×3 k-mesh, bands at 2 k-points): 1.8 min on 16 vCPUs (Intel Xeon).", "HSE06 single point, 3 runs (cell with vacuum): from 2.9 min (40 atoms, 4 k-points) to 5.8 min (60 atoms, 2 k-points) on 16 vCPUs (Intel Xeon), summing to 14 min.", "Together these used 18 vCPU-hours.", "These runs were for 4 cuts of its faces together."]}}